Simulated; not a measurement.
{"formula": "Ca2Ag3In5", "space_group": "Cmc2_1", "property": "Bader charges", "method": {"name": "r²SCAN, with Bader's analysis of the density", "program": "our DFT code", "known_error": "In our tests on over 100 crystals, our DFT code's and VASP's mean charges of an element differed by 0.01 e in the median, and by about 0.3 e at most, in perchlorates, where our DFT code's match a calculation with all the electrons."}, "notes": ["Sites are numbered by element in the order of the structure's list, and are given only where an element's atoms differ by 0.05 e or more.", "A Bader charge is not an oxidation state: in a salt it's usually smaller, and in an alloy it also counts how the atoms share the space.", "Our own script averages the atoms' charges, and gives any maximum of the density on a bond between two like atoms of a non-metal or metalloid to those atoms.", "Electrons between the atoms, as in an electride, count as an atom's unless the density has a maximum there."], "values": {"mean_charges_e": {"Ca": 1.38, "Ag": -0.77, "In": -0.09}, "charges_of_unlike_sites_e": {"Ag1": -0.8, "Ag2": -0.68, "Ag3": -0.83, "In1": -0.14, "In2": -0.14, "In3": -0.04, "In4": 0.1, "In5": -0.25}, "mean_basin_volumes_Å3": {"Ca": 15.1, "Ag": 25.0, "In": 26.3}}, "structure": {"cell": {"a": 4.678, "b": 27.039, "c": 7.484}, "sites": [["Ca", "4a", 0, 0.0188, 0], ["Ca", "4a", 0, 0.3229, 0.0708], ["Ag", "4a", 0, 0.11, 0.7475], ["Ag", "4a", 0, 0.2738, 0.582], ["Ag", "4a", 0, 0.4538, 0.7827], ["In", "4a", 0, 0.0998, 0.3593], ["In", "4a", 0, 0.2073, 0.2815], ["In", "4a", 0, 0.207, 0.8756], ["In", "4a", 0, 0.3781, 0.5115], ["In", "4a", 0, 0.446, 0.1715]], "relaxed_in": "r²SCAN", "starting_structure": "a calculated one from the Alexandria database"}, "ground_state": {"method": "r²SCAN", "program": "our DFT code", "energy_above_hull_meV_per_atom": 29, "magnetic_order": "none"}, "run_times": {"this_property": ["Our DFT code, r²SCAN single point with Bader charges (20 atoms, 288 k-points): 66 s on 16 vCPUs (AMD EPYC)."]}}